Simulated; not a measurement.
{"formula": "Sc4Rh2Ag", "space_group": "R-3m", "property": "relaxed structure and formation energy", "method": {"name": "r²SCAN", "program": "dft", "known_error": "On alloys and other crystals with few anions or none in our tests, it missed measured formation enthalpies by 0.05 eV per atom and volumes by 1.5% on average. Its competing phases and elements may have used any of our builds. Put on one zero, their energies agreed within 0.13 meV per atom in nine of ten, but about one magnetic run in fifty ended in another state."}, "notes": ["A learned potential took the relaxation's first steps, and DFT finished it. No distortion of lower symmetry was looked for, except any that an order of spins or orbitals brings, so the crystal may be unstable against one.", "The hull is built from a list of measured and predicted phases of these elements, in the same method. Most of those were relaxed by a learned potential and then loosely by DFT, which in a few left the potential's cell as it was.", "In our tests the cohesive energies of 22 transition metals missed by 0.4 eV per atom on average, and a compound carries its elements' errors in proportion.", "The states at the Fermi level are averaged over about 0.1 eV.", "A label such as Sc1 counts that element's sites, in the structure's order.", "The formation energy is relative to hcp Sc (ferromagnetic in r²SCAN, unlike the real metal; the moments lower that metal by about 40 meV per Sc atom), fcc Rh and fcc Ag.", "Our list of phases has no other structure of this formula, so none was compared."], "values": {"formation_energy_eV_per_atom": -0.648, "energy_above_hull_meV_per_atom": 57, "cohesive_energy_eV_per_atom": 4.91, "band_gap_eV": 0.0, "states_at_fermi_level_per_eV_per_atom": 0.59, "unenhanced_sommerfeld_coefficient_mJ_per_K2_per_mol_of_atoms": 1.4, "density_g_per_cm3": 6.04, "volume_Å3_per_atom": 19.39, "magnetic_order": "none", "dimensions_of_bonding": 3, "is_polar": false, "nearest_neighbours_Å": {"Sc–Rh": 2.71, "Sc–Ag": 2.87}, "neighbours": {"Sc1": "4 Rh (1 at 2.71 and 3 at 2.88 Å), 1 Ag at 2.88 Å and 6 Sc (3 at 3.11 and 3 at 3.22 Å)", "Sc2": "4 Rh (3 at 2.75 and 1 at 2.86 Å), 3 Ag at 2.87 Å and 6 Sc (3 at 3.22 and 3 at 3.42 Å)", "Rh": "8 Sc at 2.71 to 2.88 Å and 3 Ag at 3.21 Å", "Ag": "8 Sc (6 at 2.87 and 2 at 2.88 Å) and 6 Rh at 3.21 Å"}, "lowest_mixture_of_other_formulas": [{"formula": "Sc4RhAg", "space_group": "F-43m", "share_of_atoms": 0.429, "formation_energy_eV_per_atom": -0.481, "structure_is_from": "Alexandria"}, {"formula": "ScRh", "space_group": "Pm-3m", "share_of_atoms": 0.429, "formation_energy_eV_per_atom": -1.075, "structure_is_from": "the Materials Project"}, {"formula": "ScAg", "space_group": "Pm-3m", "share_of_atoms": 0.143, "formation_energy_eV_per_atom": -0.266, "structure_is_from": "the Materials Project"}], "energy_above_that_mixture_meV_per_atom": 57}, "structure": {"cell": {"a": 4.607, "c": 22.152}, "sites": [["Sc", "6c", 0, 0, 0.1302], ["Sc", "6c", 0, 0, 0.3818], ["Rh", "6c", 0, 0, 0.2525], ["Ag", "3a", 0, 0, 0]], "relaxed_in": "r²SCAN", "before_relaxation": {"source": "a calculated one from the Alexandria database", "space_group": "R-3m", "cell": {"a": 4.634, "c": 22.199}, "sites": [["Sc", "6c", 0, 0, 0.1304], ["Sc", "6c", 0, 0, 0.3824], ["Rh", "6c", 0, 0, 0.2527], ["Ag", "3a", 0, 0, 0]]}}, "notes_on_the_results": {"notes": ["No lower state came from starting with parallel or opposed spins."]}, "run_times": {"relaxation_and_ground_state": ["The learned potential PET-MAD, first guess at the structure, which DFT may not use (7 atoms): 11 s on 4 vCPUs (AMD EPYC).", "r²SCAN single point, 11 runs: from 7 s (7 atoms, 256 k-points, light settings) to 29 s (14 atoms, 128 k-points, spin-polarised, light settings) on 4 vCPUs (AMD EPYC), summing to 3.0 min.", "r²SCAN relaxation (7 atoms, 256 k-points, 6 steps): 17 s on 4 vCPUs (AMD EPYC).", "r²SCAN single point with band energies (7 atoms, 392 k-points, bands at 168 k-points): 23 s on 4 vCPUs (AMD EPYC).", "Together these used 15 vCPU-minutes."]}}